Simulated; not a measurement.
{"formula": "HgGa2S4", "space_group": "I-4", "property": "the gap in a hybrid made for molecules, with unscreened exchange at long range", "method": {"name": "a long-range corrected hybrid, starting from the crystal as relaxed in r²SCAN", "program": "dft", "settings": {"hybrid": "CAM-B3LYP"}, "run_in": "CAM-B3LYP", "as_run": ["The DFT code calculated the crystal as relaxed in r²SCAN, with no atom moved, in CAM-B3LYP, which has 19% exact exchange at short range and 65% at long range, with parameters fitted to molecules."], "in_general": "CAM-B3LYP (Yanai et al., 2004) and LC-ωPBE (Vydrov and Scuseria, 2006) lack a crystal's screening. Spin–orbit coupling and zero-point motion are left out. Allowing for those, in our tests CAM-B3LYP's gaps were 1 to 3 eV too wide in semiconductors and main-group oxides, and LC-ωPBE's 4 to 5, reaching 5 and 7 with partly filled d shells. CAM-B3LYP was within about 1 eV in alkali halides and alkaline-earth fluorides. The DFT code gives the levels and the moments. Our own scripts find the band edges, taking levels between the k-mesh's points from a like hybrid of shorter range."}, "notes": ["The DFT code calculated the crystal as relaxed in r²SCAN, with no atom moved, in CAM-B3LYP, which has 19% exact exchange at short range and 65% at long range, with parameters fitted to molecules."], "values": {"band_gap_by_CAM-B3LYP_in_eV": 5.27}, "structure": {"cell": {"a": 5.588, "c": 10.26}, "sites": [["Hg", "2a", 0, 0, 0], ["Ga", "2b", 0, 0, 0.5], ["Ga", "2c", 0, 0.5, 0.25], ["S", "8g", 0.2306, 0.2269, 0.6365]], "relaxed_in": "r²SCAN", "starting_structure": "a measured one from the Crystallography Open Database"}, "notes_on_the_results": {"notes": ["Band gap (CAM-B3LYP): 5.27 eV, direct, at Γ. r²SCAN's own gap is 2.05 eV, and direct."]}, "run_times": {"this_calculation": ["CAM-B3LYP single point (7 atoms, 4×4×4 k-mesh): 26 s on 16 vCPUs (Intel Xeon).", "The DFT code, double-range-separated hybrid single point with band energies (7 atoms, 4×4×4 k-mesh, bands at 1 k-point): 22 s on 16 vCPUs (AMD EPYC).", "Together these used 13 vCPU-minutes."]}}